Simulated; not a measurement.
{"formula": "Y3Cu11", "space_group": "Immm", "property": "plasma frequency and Fermi velocity", "method": {"name": "r²SCAN", "program": "The DFT code and BoltzTraP2 26.3.1", "known_error": "In our tests on 28 metals, its plasma frequencies missed the measured ones by 13% in the median and were mostly too high, most of all in the magnets Fe and FeSn, at 1.7 and 2.6 times the measured."}, "notes": ["BoltzTraP2 interpolated the bands from 3278 irreducible k-points. The sums over the Fermi surface are at 300 K, without spin–orbit coupling. The plasma frequency is Drude's, unscreened. All electrons are taken to have one mean free path λ, which isn't calculated. Correlations that make electrons heavier are left out."], "structure": {"cell": {"a": 4.105, "b": 8.697, "c": 12.121}, "sites": [["Y", "2a", 0, 0, 0], ["Y", "4i", 0, 0, 0.3068], ["Cu", "2d", 0.5, 0, 0.5], ["Cu", "4h", 0, 0.2092, 0.5], ["Cu", "8l", 0, 0.2801, 0.1203], ["Cu", "8l", 0, 0.3545, 0.3244]], "relaxed_in": "r²SCAN", "starting_structure": "a calculated one from the Alexandria database"}, "values": {"plasma_frequency_eV": 4.15, "rms_fermi_velocity_1e5_m_per_s": 4.57, "resistivity_times_mean_free_path_1e-16_ohm_m2": 14.4, "lowest_plasma_frequency_eV": 3.46, "highest_plasma_frequency_eV": 5.27, "resistivity_times_mean_free_path_along_best_axis_1e-16_ohm_m2": 9.55, "resistivity_times_mean_free_path_along_worst_axis_1e-16_ohm_m2": 20.0}, "ground_state": {"method": "r²SCAN", "program": "dft", "energy_above_hull_meV_per_atom": 28, "magnetic_order": "none"}, "notes_on_the_results": {"notes": ["The plasma frequency is 5.27 eV along a, 3.46 along b and 3.46 along c, with a root mean square of 4.15. On their own k-mesh, these sums have 0.49 states per eV and atom at the Fermi level.", "The resistivity times λ is 9.55 × 10⁻¹⁶ Ω m² along a, 18.6 along b and 20.0 along c, with a harmonic mean of 14.4."]}, "run_times": {"this_property": ["r²SCAN single point with band energies, 15 runs (14 atoms, 288 k-points): from 15 s (bands at 76 k-points) to 58 s (bands at 188 k-points) on 16 vCPUs (AMD EPYC), summing to 9.8 min.", "BoltzTraP2, band interpolation and Boltzmann transport, 4 runs (14 atoms, 9 bands): from 4 s (76 irreducible k-points) to 9 s (1,151 irreducible k-points) on 4 vCPUs (AMD EPYC), summing to 24 s.", "BoltzTraP2, band interpolation and Boltzmann transport (14 atoms, 9 bands, 3,278 irreducible k-points): 46 s on 32 vCPUs (AMD EPYC).", "Together these used 3.0 vCPU-hours."]}}